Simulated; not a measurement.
{"material": "amorphous SiO₂/largely crystalline HfO₂ with an oxide layer of 50% Hg and 50% Yb", "family": "dipole layers between amorphous silica and largely crystalline hafnia", "design": {"dopant": "Yb", "codopant": "Hg", "share": 50}, "added_cations_1e14_per_cm2": {"Hg": 3.63, "Yb": 3.63}, "method": "Learned potentials made this structure. NEP89 quenched the two films, and PET-MAD relaxed them, and then, with every mass set to 25 u, melted the middle of the stack at 5000 K, held it at 3200 K for 4.5 ps, cooled it to 1400 K in 9 ps and then to 100 K, and relaxed it. r²SCAN in VASP at 420 eV (PAW, Γ point, dipole correction) then relaxed it for up to 12 steps, towards 0.12 eV/Å. Atoms tagged 0 stayed where the potentials put them, and those tagged 2 moved as one body. A threshold shift is the vacuum step of a blank, which is the same stack with a layer of HfO₂, less this stack's. The learned potential is poor for open 4f shells, so it melted Lu in place of Yb, and only the DFT relaxation tells the two apart. There Yb is trivalent, with its 4f electrons held in the core, so their levels are left out of the gap. Our DFT code has no PAW file of Eu, Gd or Yb with 4f in the core, so VASP calculated these cells. The undoped ones are our DFT code's.", "check_against_measurements": "This method missed its check: for six elements, differences between mean shifts were 0.32 V off, where 0.25 was allowed and predicting no change gives 0.44. That supports a large change's direction, and not its size. The other quantities are unchecked. No measured shift was compared for Hg. No measured shift was compared for Yb.", "limits": "There is no silicon channel, gate metal or fixed charge, and the layer was put at the interface by hand. The potentials have no explicit long-range electrostatics. PET-MAD's energies favour large dipoles more than r²SCAN's do, so it probably exaggerates differences between layers. The slab's free faces can set its gap. The melt's height is fixed by an assumed volume for each oxide, which the added thickness mostly repeats.", "note": "This is one small glass. Its step scatters from glass to glass by 0.6 to 1.2 V, depending on the layer, so only the mean of many is a prediction. A state's shares are of its weight inside VASP's PAW spheres, and another division would give other shares.", "zero_of_the_shifts": "The blank only adds HfO₂ to HfO₂, which should shift nothing, yet its vacuum step lies 0.26 ± 0.05 V from that of the stack with no layer, for an unknown cause. So the zero of these shifts is unsure by about that much, and those from the blank were mostly more negative than the measured ones.", "r2SCAN": {"vacuum_step_hafnia_less_silica_eV": -1.224, "slab_gap_eV": 1.662, "highest_filled_state_shares": {"Si": 0.0, "O": 0.95, "Hf": 0.05, "Yb": 0.0, "Hg": 0.0}, "lowest_empty_state_shares": {"Si": 0.01, "O": 0.47, "Hf": 0.01, "Yb": 0.04, "Hg": 0.47}, "threshold_shift_V": -0.689, "largest_force_left_eV_per_angstrom": 0.349, "dopants": {"Hg": {"effective_coordination_number": 2.28, "oxygen_bond_angstrom": 2.106, "share_of_its_oxygens_on_Si": 0.78, "share_of_its_oxygens_on_Hf": 0.22}, "Yb": {"effective_coordination_number": 5.13, "oxygen_bond_angstrom": 2.204, "share_of_its_oxygens_on_Si": 0.82, "share_of_its_oxygens_on_Hf": 0.24}}, "Si_O_Si_bridges": 40, "oxygens_on_one_Si": 17, "O_O_bonds": 0}, "structure_from_the_learned_potentials": {"cell_angstrom": [10.5, 10.5, 29.0], "elements": "Si Si O O O O Si Si O Si Si Si O O Si O O O O O Si Si Si O Si Si O O Si Si O Si O O O O O Si Si O O O O O O O O O O O Si O Si O O O Si O O O Si O O O O O O O O Si Si O O O O O O O O Hf Hf O Hf Hf O O Hf O O Hf Hf O O O Hf O O O O O O O Hf O O Hf Hf Hf Hf O O Hf Hf O O O Hf Hf O O O O O O Hf O O Hf Hf O O O O Hf O O Hf O O O Hf O Hf O Yb O O Yb Hg Hg O Yb O O Hg Hg O O Yb O O O", "tags": "010100010111011111010101011000001110111100011011101101011010000110011010122222112222222112211212121211111112222112212221112122121212211111221111111111111111111111", "positions_angstrom": [[0.085, 1.847, 6.224], [0.974, 8.055, 9.217], [5.733, 1.923, 8.886], [1.049, 5.299, 11.233], [9.48, 2.924, 5.592], [9.494, 8.159, 6.163], [8.336, 3.964, 6.219], [1.946, 1.788, 12.562], [6.788, 7.422, 5.934], [2.314, 5.818, 12.121], [6.846, 2.125, 10.062], [2.07, 9.579, 11.701], [6.843, 3.628, 5.645], [1.198, 8.701, 10.673], [4.43, 7.982, 11.093], [3.385, 6.77, 11.337], [5.78, 7.87, 11.986], [7.574, 10.456, 14.943], [8.656, 5.58, 6.115], [8.007, 8.997, 12.976], [0.212, 9.227, 6.514], [0.022, 4.016, 11.322], [4.4, 2.756, 8.491], [9.1, 4.17, 12.131], [8.275, 7.118, 6.595], [8.682, 6.987, 9.654], [0.917, 2.956, 12.146], [4.267, 8.167, 5.152], [3.259, 9.254, 5.902], [3.869, 7.798, 8.271], [1.657, 8.867, 5.791], [5.261, 3.991, 5.906], [3.528, 1.948, 12.638], [8.081, 5.646, 10.27], [4.177, 3.803, 18.064], [4.216, 2.88, 5.28], [3.667, 9.38, 11.383], [1.054, 2.096, 15.473], [7.443, 7.847, 12.018], [3.828, 3.342, 9.86], [1.594, 2.156, 5.674], [10.28, 0.24, 6.027], [2.362, 7.375, 8.698], [4.847, 7.949, 9.537], [1.599, 0.599, 11.512], [8.092, 7.309, 8.216], [8.317, 1.707, 9.493], [3.247, 4.652, 12.766], [6.847, 3.642, 10.647], [3.715, 9.208, 7.473], [7.638, 4.871, 11.71], [8.127, 8.188, 10.595], [5.203, 6.975, 5.831], [6.337, 4.609, 12.77], [8.313, 3.641, 7.8], [6.843, 7.862, 15.055], [8.016, 8.879, 14.65], [0.012, 2.103, 7.825], [10.29, 6.978, 9.42], [4.516, 6.73, 7.271], [3.172, 1.799, 5.951], [5.078, 5.465, 5.206], [3.427, 1.845, 7.562], [1.741, 6.476, 13.456], [10.14, 3.58, 9.812], [3.462, 0.288, 5.395], [4.916, 3.97, 7.518], [9.508, 8.573, 15.099], [10.46, 3.23, 15.103], [9.313, 2.744, 8.693], [3.35, 7.636, 16.794], [0.502, 9.185, 8.133], [2.735, 0.862, 18.29], [4.354, 4.272, 22.035], [1.877, 2.517, 23.793], [4.686, 6.022, 23.847], [9.936, 2.515, 23.848], [1.878, 6.019, 23.794], [0.412, 6.629, 19.7], [0.369, 5.885, 17.619], [3.243, 9.519, 22.32], [7.126, 9.52, 23.791], [5.831, 7.768, 23.421], [0.58, 4.264, 23.422], [4.354, 0.77, 22.036], [1.826, 7.77, 21.834], [0.579, 7.766, 23.421], [0.447, 9.103, 19.058], [7.198, 7.744, 18.855], [0.582, 0.765, 23.423], [8.494, 9.518, 22.32], [4.447, 8.094, 17.921], [5.786, 2.097, 20.213], [9.606, 0.766, 22.035], [2.384, 2.841, 18.327], [7.076, 7.765, 21.834], [0.552, 0.935, 16.455], [1.877, 9.517, 23.793], [8.522, 9.662, 20.269], [7.128, 6.021, 23.794], [0.526, 2.156, 19.246], [3.328, 9.355, 20.2], [5.184, 3.956, 19.862], [6.724, 3.819, 18.51], [8.721, 0.658, 18.115], [5.357, 7.851, 19.719], [9.996, 3.894, 19.797], [3.243, 6.021, 22.32], [5.829, 0.768, 23.422], [4.685, 9.518, 23.847], [7.124, 2.517, 23.792], [5.747, 3.548, 16.69], [2.063, 7.741, 19.684], [9.937, 6.016, 23.845], [1.826, 4.268, 21.837], [5.878, 5.86, 19.645], [8.493, 2.515, 22.321], [8.494, 6.016, 22.32], [4.683, 2.522, 23.848], [5.838, 9.84, 19.897], [4.68, 4.256, 15.192], [2.216, 3.018, 16.2], [9.604, 4.264, 22.036], [8.59, 2.512, 20.235], [3.244, 2.52, 22.32], [7.076, 0.768, 21.836], [3.384, 2.617, 20.178], [5.828, 4.27, 23.423], [0.129, 0.448, 18.307], [7.074, 4.27, 21.837], [9.239, 7.048, 17.698], [1.826, 0.77, 21.835], [9.605, 7.767, 22.033], [9.214, 7.888, 19.553], [2.229, 6.922, 17.805], [3.431, 6.383, 20.237], [7.352, 0.815, 19.581], [6.827, 5.27, 16.399], [4.355, 7.77, 22.033], [9.936, 9.516, 23.847], [4.288, 0.69, 19.577], [8.612, 5.868, 20.196], [7.536, 5.731, 18.312], [2.416, 8.755, 16.089], [5.973, 5.995, 14.572], [0.942, 5.981, 15.776], [3.942, 6.669, 15.619], [0.931, 7.961, 14.754], [8.58, 2.717, 15.294], [5.465, 0.114, 16.143], [9.295, 4.496, 18.052], [2.686, 4.95, 14.917], [6.658, 2.354, 15.41], [1.902, 9.19, 13.252], [3.639, 10.089, 14.408], [6.882, 0.752, 13.173], [7.839, 6.407, 12.624], [5.704, 1.098, 18.018], [4.729, 3.403, 11.767], [1.556, 1.38, 14.112], [1.256, 4.437, 18.746], [6.209, 1.333, 11.363]]}, "structure_after_r2SCAN": {"cell_angstrom": [10.5, 10.5, 29.0], "elements": "Si Si O O O O Si Si O Si Si Si O O Si O O O O O Si Si Si O Si Si O O Si Si O Si O O O O O Si Si O O O O O O O O O O O Si O Si O O O Si O O O Si O O O O O O O O Si Si O O O O O O O O Hf Hf O Hf Hf O O Hf O O Hf Hf O O O Hf O O O O O O O Hf O O Hf Hf Hf Hf O O Hf Hf O O O Hf Hf O O O O O O Hf O O Hf Hf O O O O Hf O O Hf O O O Hf O Hf O Yb O O Yb Hg Hg O Yb O O Hg Hg O O Yb O O O", "tags": "010100010111011111010101011000001110111100011011101101011010000110011010122222112222222112211212121211111112222112212221112122121212211111221111111111111111111111", "positions_angstrom": [[0.085, 1.847, 6.224], [0.974, 8.055, 9.203], [5.733, 1.923, 8.886], [1.01, 5.332, 11.272], [9.48, 2.924, 5.592], [9.494, 8.159, 6.163], [8.336, 3.964, 6.219], [1.839, 1.77, 12.629], [6.788, 7.422, 5.934], [2.334, 5.78, 12.103], [6.838, 2.135, 10.048], [2.047, 9.582, 11.712], [6.843, 3.628, 5.645], [1.213, 8.738, 10.638], [4.419, 7.943, 11.101], [3.437, 6.67, 11.298], [5.782, 7.827, 11.981], [7.774, 10.453, 14.934], [8.656, 5.58, 6.115], [7.959, 8.981, 12.975], [0.212, 9.227, 6.514], [0.003, 4.038, 11.311], [4.4, 2.756, 8.491], [9.086, 4.15, 12.138], [8.275, 7.118, 6.595], [8.692, 6.975, 9.645], [0.934, 2.968, 12.101], [4.267, 8.167, 5.152], [3.259, 9.254, 5.902], [3.869, 7.798, 8.271], [1.657, 8.867, 5.791], [5.261, 3.991, 5.906], [3.48, 1.824, 13.028], [8.07, 5.653, 10.299], [4.102, 3.944, 17.964], [4.216, 2.88, 5.28], [3.656, 9.307, 11.521], [0.868, 2.206, 15.493], [7.434, 7.818, 12.001], [3.87, 3.252, 9.938], [1.594, 2.156, 5.674], [10.28, 0.24, 6.027], [2.362, 7.375, 8.698], [4.832, 7.996, 9.548], [1.73, 0.654, 11.472], [8.092, 7.309, 8.216], [8.32, 1.717, 9.518], [3.179, 4.534, 12.736], [6.818, 3.642, 10.661], [3.715, 9.208, 7.473], [7.626, 4.854, 11.714], [8.158, 8.172, 10.611], [5.203, 6.975, 5.831], [6.319, 4.582, 12.775], [8.313, 3.641, 7.8], [6.823, 8.007, 15.157], [8.105, 8.832, 14.619], [0.012, 2.103, 7.825], [10.299, 6.968, 9.431], [4.516, 6.73, 7.271], [3.172, 1.799, 5.951], [5.078, 5.465, 5.206], [3.427, 1.845, 7.562], [1.881, 6.531, 13.444], [10.13, 3.605, 9.806], [3.462, 0.288, 5.395], [4.916, 3.97, 7.518], [9.587, 8.43, 14.998], [10.29, 3.352, 15.146], [9.313, 2.744, 8.693], [3.494, 7.903, 16.704], [0.502, 9.185, 8.133], [2.602, 1.037, 18.276], [4.246, 4.469, 21.932], [1.769, 2.714, 23.689], [4.578, 6.219, 23.743], [9.828, 2.711, 23.744], [1.77, 6.216, 23.69], [0.358, 6.831, 19.553], [0.295, 6.081, 17.551], [3.135, 9.716, 22.216], [7.018, 9.717, 23.688], [5.723, 7.965, 23.318], [0.472, 4.461, 23.319], [4.246, 0.967, 21.932], [1.718, 7.966, 21.731], [0.471, 7.962, 23.318], [0.32, 9.323, 19.034], [7.137, 7.911, 18.8], [0.474, 0.962, 23.319], [8.386, 9.714, 22.216], [4.552, 8.284, 17.855], [5.676, 2.263, 20.099], [9.498, 0.963, 21.931], [2.294, 3.012, 18.28], [6.968, 7.962, 21.731], [0.418, 1.047, 16.506], [1.769, 9.714, 23.689], [8.436, 9.861, 20.172], [7.02, 6.217, 23.691], [0.439, 2.389, 19.183], [3.25, 9.548, 20.113], [5.105, 4.139, 19.785], [6.644, 3.975, 18.444], [8.54, 0.859, 18.025], [5.332, 8.012, 19.725], [9.93, 4.119, 19.743], [3.135, 6.218, 22.216], [5.721, 0.965, 23.319], [4.577, 9.715, 23.743], [7.016, 2.714, 23.688], [5.682, 3.602, 16.666], [1.967, 7.993, 19.588], [9.829, 6.212, 23.741], [1.718, 4.465, 21.733], [5.794, 6.027, 19.555], [8.385, 2.712, 22.217], [8.386, 6.213, 22.216], [4.575, 2.718, 23.744], [5.759, 10.038, 19.778], [4.69, 4.372, 15.144], [2.121, 3.077, 16.116], [9.496, 4.461, 21.932], [8.517, 2.719, 20.147], [3.136, 2.717, 22.216], [6.968, 0.964, 21.732], [3.294, 2.819, 20.085], [5.72, 4.466, 23.32], [-0.052, 0.659, 18.361], [6.966, 4.466, 21.733], [9.149, 7.222, 17.624], [1.718, 0.967, 21.731], [9.497, 7.964, 21.929], [9.118, 8.061, 19.478], [2.085, 7.535, 17.542], [3.328, 6.631, 20.091], [7.254, 1.017, 19.574], [6.827, 5.316, 16.321], [4.247, 7.967, 21.93], [9.828, 9.712, 23.743], [4.166, 0.856, 19.522], [8.545, 6.057, 20.109], [7.469, 5.892, 18.228], [2.928, 9.186, 15.79], [6.0, 6.045, 14.538], [1.002, 6.035, 15.761], [3.934, 6.776, 15.627], [1.082, 8.01, 14.738], [8.403, 2.793, 15.309], [6.221, -0.102, 16.496], [9.236, 4.706, 18.0], [2.693, 5.006, 14.909], [6.475, 2.28, 15.393], [1.698, 9.284, 13.232], [3.505, 10.695, 14.502], [7.036, 0.799, 13.144], [7.798, 6.396, 12.679], [5.51, 1.272, 17.876], [4.754, 3.323, 11.853], [1.255, 1.414, 14.118], [1.202, 4.646, 18.622], [6.191, 1.345, 11.377]]}, "run_times": ["melt and quench of 2 cells with the learned potential PET-MAD, 64 runs (162 atoms): 2,066 to 5,110 s each on 4 vCPUs (AMD EPYC, Intel Xeon).", "r²SCAN relaxation in VASP, 114 runs (162 atoms): 1,235 to 19,064 s each on 16 vCPUs (AMD EPYC, Intel Xeon).", "HSE06 single point in VASP, 3 runs (162 atoms): 1,603 to 1,974 s each on 16 vCPUs (AMD EPYC)."]}